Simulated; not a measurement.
{"formula": "Sc2HfCo2", "space_group": "C2/c", "property": "electric field gradients and quadrupole couplings", "method": {"name": "r²SCAN", "program": "dft", "known_error": "In our tests on 74 crystals, 83 quadrupole couplings of various elements lay typically 10% from the measured ones, and within 25% four times in five, though small ones can be far off."}, "notes": ["The gradients are for atoms at rest. Vzz is the tensor's principal value of largest size. A coupling is the size of eQVzz/h, for the isotope's tabulated quadrupole moment Q (Stone, IAEA, INDC(NDS)-0833, 2021).", "Spin–orbit coupling is left out, which can move the gradients at and beside Hf. In our tests it moved some heavy elements' by next to nothing, and Bi's in Bi₂Se₃ by over half.", "The remaining notes are on the crystal's structure and ground state.", "r²SCAN puts the magnetic metals Cr, Fe and Co too low in energy beside many of their compounds, so one that has been made can seem unstable, most of all where that element is among its competing phases."], "caution": "Some of these results are doubtful; see the notes after them.", "values": {"sites": {"Sc": {"Vzz_1e21_V_per_m2": 2.29, "asymmetry": 0.92, "Vzz_axis": "at 68° to its shortest bond (to Co)", "isotope": "45Sc", "quadrupole_coupling_size_MHz": 12.2, "highest_NQR_line_MHz": 2.37}, "Hf": {"Vzz_1e21_V_per_m2": -22.9, "asymmetry": 0.65, "isotope": "177Hf", "quadrupole_coupling_size_MHz": 1870, "highest_NQR_line_MHz": 383}, "Co": {"Vzz_1e21_V_per_m2": 2.24, "asymmetry": 0.23, "isotope": "59Co", "quadrupole_coupling_size_MHz": 22.7, "highest_NQR_line_MHz": 4.84}}}, "structure": {"cell": {"a": 9.373, "b": 5.215, "c": 7.387, "beta": 104.17}, "sites": [["Sc", "8f", 0.148, 0.1483, 0.1477], ["Hf", "4e", 0, 0.6342, 0.25], ["Co", "8f", 0.1445, 0.3456, 0.4986]], "relaxed_in": "r²SCAN", "starting_structure": "a calculated one from the Alexandria database"}, "ground_state": {"method": "r²SCAN", "program": "dft", "energy_above_hull_meV_per_atom": 168, "magnetic_order": "none"}, "notes_on_the_results": {"notes": ["At Hf and Co, a coarser mesh of k-points may change the gradient by up to a quarter, or by 0.04 × 10²¹ V/m² where it is small.", "Where the asymmetry is near 1, Vzz's sign and axis say little."]}, "run_times": {"this_property": ["r²SCAN single point with electric field gradients, 2 runs (10 atoms): 30 s (1,152 k-points) and 85 s (2,304 k-points) on 16 vCPUs (Intel Xeon)."]}}